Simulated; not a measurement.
{"material": "amorphous Nb₁O₁.₅₂N₀.₆₅ on monolayer MoTe₂", "family": "amorphous insulators on monolayer channels", "design": {"channel": "MoTe2", "host": "Nb", "guest": null, "share": 0.5, "nitrogen": 0.3}, "what": "one periodic stack of amorphous Nb₁O₁.₅₂N₀.₆₅ and monolayer MoTe₂, with two interfaces", "formula": "Mo12Nb44H8N30O69Te24", "method": "A stack is periodic, with one perfect trigonal prismatic sheet of 12 formula units between the two faces of a film of the insulator. The film was melted and quenched alone by the learned potential PET-MAD, with every mass set to 25 u, and four hydrogens on each face, which extra anions balance (two H₂O in an oxide). Restraints kept it within 21 Å, the anions apart, and each hydrogen on an anion near its face. That potential, with D3's dispersion, laid the sheet on the film and set the stack's height. Then r²SCAN+rVV10 relaxed its atoms for up to about eight steps at Γ, and r²SCAN at one other k-point lined up the sheet and the film's middle by the potentials at their atoms. The insulator's edges are medians over 6 cells of the glass alone, which PET-MAD quenched and r²SCAN relaxed. They are from PBE0 with 1/ε∞ of exact exchange, in one snapshot of PET-MAD's zero-point and 300 K vibrations. The sheet is cut from the 2H crystal, as r²SCAN+rVV10 relaxes that. Its edges are the free sheet's in HSE06, each moved as spin–orbit coupling moves r²SCAN's. The code is our DFT code, but for the crystal, the spin–orbit shifts and the glass's ε∞, which are VASP's.", "check_against_measurements": {"summary": "This method failed its check, against 20 barriers for holes by photoemission on MoS₂ and WS₂ of one or more layers. A change of insulator was 1.31 eV off (root mean square), where 0.5 was allowed and predicting no change gives 1.28. The values were 1.0 eV off, and the worst, one each of TiO₂ and ZnO, 2.5 eV. Three changes of channel on silica were 0.95 eV off, against 0.57. Six conduction edges by internal photoemission were from 0.4 eV too low to 1.4 eV too high. These figures are from before hydrogen was tethered to the anions in the melt. The channel's gap, which the barrier for electrons subtracts, is unchecked, as are the density, the permittivity and the bonds.", "properties": {}}, "caveats": ["The barriers rest on the dipoles of the film's faces, which the potential and the assumed amount of hydrogen set, and the standard errors leave that out. The potential feels no long-range field, and nothing keeps a film unpolarised. So a stack's barriers are for the film's middle, between faces whose own can differ by 2 eV. An insulator that is grown on a sheet may meet it quite differently, and its screening of the sheet's gap isn't included.", "A stack has a gap if r²SCAN gives it over 0.3 eV at its one k-point. The others are averaged in, and the mean is unsound if they are the majority.", "By our own rule, a cell is partly crystallised if its cations' strongest Bragg peak is over half a perfect crystal's. Glassy ones have 0.15 to 0.4 of it, and some lie between.", "The hybrid's gaps of these glasses can miss those of real films by about 2 eV either way. Silica's is 9.9 eV against a measured 8.9 (Afanas'ev and Stesmans, 2000).", "The quick quench leaves defects in some films, such as molecules of water, or silicon with under four anions."], "this_stack": {"electron_barrier_ev": -0.805, "hole_barrier_ev": 3.036, "r2scan_gap_at_one_k_point_ev": 0.128}, "mean_of_all_stacks": {"electron_barrier_ev": -0.351, "hole_barrier_ev": 2.582, "percent_with_a_gap": 81.25}, "partly_crystallised": false, "strongest_bragg_peak_of_the_cations": 0.244, "closest_pair_across_without_hydrogen": {"atoms": "Te–O", "angstrom": 2.95}, "hydrogens_on_no_anion": 0, "oxygens_with_two_or_more_hydrogens": 1, "quench_ps": 15.0, "structure_from_learned_potential": {"lattice_angstrom": [[12.271, 0.0, 0.0], [-6.135, 10.627, 0.0], [0.0, 0.0, 24.173]], "sites_fractional": [["Mo", 0.1649, 0.6616, 0.0551], ["Te", 0.8308, 0.3258, 0.9821], ["Te", 0.832, 0.3269, 0.1301], ["Mo", 0.3312, 0.994, 0.0562], ["Te", 0.9968, 0.6594, 0.9809], ["Te", 0.9985, 0.6608, 0.1293], ["Mo", 0.1628, 0.1592, 0.0571], ["Te", 0.8291, 0.8254, 0.9799], ["Te", 0.8302, 0.8291, 0.1282], ["Mo", 0.3317, 0.4939, 0.0573], ["Te", 0.998, 0.1603, 0.9815], ["Te", 0.9937, 0.1577, 0.1296], ["Mo", 0.4975, 0.8271, 0.0548], ["Te", 0.1669, 0.4937, 0.9824], ["Te", 0.1638, 0.4953, 0.13], ["Mo", 0.4996, 0.3275, 0.0582], ["Te", 0.1644, 0.9944, 0.9815], ["Te", 0.163, 0.9919, 0.1304], ["Mo", 0.6636, 0.6601, 0.0554], ["Te", 0.3329, 0.3259, 0.9851], ["Te", 0.3304, 0.3265, 0.1319], ["Mo", 0.8291, 0.9935, 0.054], ["Te", 0.4957, 0.658, 0.9811], ["Te", 0.4986, 0.6619, 0.1298], ["Mo", 0.6643, 0.1598, 0.0562], ["Te", 0.3308, 0.8279, 0.9807], ["Te", 0.3314, 0.8267, 0.1294], ["Mo", 0.8311, 0.4936, 0.056], ["Te", 0.498, 0.1614, 0.9827], ["Te", 0.4986, 0.1594, 0.1315], ["Mo", 0.9968, 0.8268, 0.0549], ["Te", 0.6635, 0.4926, 0.9823], ["Te", 0.6664, 0.496, 0.1313], ["Mo", 0.9979, 0.3266, 0.056], ["Te", 0.6625, 0.9941, 0.9797], ["Te", 0.6642, 0.9928, 0.1296], ["O", 0.0677, 0.666, 0.8144], ["Nb", 0.081, 0.2236, 0.4157], ["O", 0.6834, 0.4089, 0.7618], ["N", 0.6212, 0.4793, 0.2893], ["Nb", 0.5118, 0.1248, 0.3868], ["O", 0.3688, 0.5683, 0.2598], ["O", 0.4938, 0.961, 0.4548], ["O", 0.6011, 0.3605, 0.6651], ["Nb", 0.7902, 0.199, 0.5735], ["O", 0.2527, 0.8685, 0.7769], ["N", 0.5136, 0.7316, 0.4515], ["N", 0.1114, 0.5476, 0.7383], ["O", 0.8593, 0.7105, 0.2334], ["O", 0.9415, 0.2768, 0.4255], ["N", 0.6206, 0.7906, 0.7413], ["N", 0.9786, 0.1089, 0.4874], ["Nb", 0.7685, 0.7781, 0.6032], ["Nb", 0.5249, 0.075, 0.5165], ["O", 0.5203, 0.5615, 0.772], ["Nb", 0.1098, 0.2243, 0.7126], ["O", 0.4651, 0.8985, 0.8417], ["Nb", 0.6529, 0.6834, 0.4276], ["O", 0.5605, 0.6241, 0.3526], ["O", 0.7614, 0.5073, 0.4677], ["O", 0.0912, 0.4214, 0.8552], ["Nb", 0.7536, 0.6655, 0.2991], ["N", 0.7731, 0.8686, 0.4359], ["N", 0.8779, 0.3473, 0.7715], ["O", 0.1963, 0.7892, 0.5575], ["O", 0.6358, 0.636, 0.5016], ["N", 0.3292, 0.6134, 0.8332], ["O", 0.4907, 0.9211, 0.7391], ["Nb", 0.221, 0.507, 0.7026], ["N", 0.8501, 0.8821, 0.6661], ["N", 0.9634, 0.6607, 0.5283], ["Nb", 0.2862, 0.1197, 0.4909], ["O", 0.0764, 0.9191, 0.3721], ["O", 0.1301, 0.3186, 0.3517], ["Nb", 0.791, 0.2576, 0.4415], ["Nb", 0.5159, 0.612, 0.6926], ["O", 0.1927, 0.1722, 0.4331], ["N", 0.8028, 0.6922, 0.3832], ["N", 0.6175, 0.1181, 0.591], ["Nb", 0.5166, 0.2325, 0.7203], ["Nb", 0.569, 0.0488, 0.8016], ["O", 0.7844, 0.6354, 0.6082], ["Nb", 0.824, 0.2095, 0.7224], ["O", 0.5926, 0.3415, 0.8626], ["Nb", 0.1304, 0.6975, 0.479], ["O", 0.8939, 0.8633, 0.5432], ["Nb", 0.9125, 0.9044, 0.3773], ["N", 0.3706, 0.0484, 0.5346], ["Nb", 0.7529, 0.5151, 0.6796], ["Nb", 0.735, 0.3466, 0.826], ["N", 0.6449, 0.1717, 0.7254], ["O", 0.8396, 0.8783, 0.7895], ["N", 0.219, 0.3786, 0.7606], ["O", 0.3509, 0.6775, 0.3521], ["O", 0.1281, 0.5153, 0.3007], ["O", 0.4025, 0.9639, 0.3545], ["Nb", 0.0417, 0.1349, 0.5624], ["N", 0.2654, 0.7679, 0.4246], ["O", 0.6833, 0.8549, 0.5504], ["N", 0.0289, 0.5891, 0.4156], ["N", 0.8382, 0.8632, 0.3075], ["Nb", 0.02, 0.4881, 0.8105], ["O", 0.6342, 0.7057, 0.2542], ["Nb", 0.8029, 0.988, 0.4971], ["N", 0.1641, 0.7754, 0.3268], ["O", 0.1718, 0.0964, 0.7293], ["O", 0.1541, 0.5688, 0.5185], ["O", 0.4067, 0.426, 0.862], ["O", 0.1858, 0.7515, 0.6738], ["O", 0.4365, 0.3081, 0.7618], ["O", 0.1429, 0.3253, 0.2302], ["O", 0.7036, 0.0132, 0.6734], ["O", 0.4022, 0.7537, 0.5497], ["O", 0.4867, 0.8317, 0.2459], ["N", 0.5274, 0.2668, 0.3451], ["N", 0.3914, 0.2887, 0.5068], ["O", 0.1887, 0.3894, 0.4614], ["Nb", 0.4576, 0.8226, 0.4042], ["N", 0.0721, 0.8753, 0.6205], ["O", 0.6393, 0.4134, 0.5547], ["O", 0.8765, 0.4681, 0.8603], ["O", 0.2347, 0.5723, 0.6234], ["N", 0.8354, 0.3456, 0.5231], ["Nb", 0.0428, 0.8379, 0.5411], ["Nb", 0.863, 0.5574, 0.4011], ["O", 0.1667, 0.2684, 0.8761], ["O", 0.1392, 0.0558, 0.5396], ["Nb", 0.5326, 0.4306, 0.8182], ["N", 0.9448, 0.1392, 0.7333], ["O", 0.8408, 0.4706, 0.624], ["O", 0.9093, 0.5965, 0.7198], ["O", 0.4295, 0.0919, 0.6766], ["Nb", 0.5513, 0.0187, 0.6698], ["O", 0.6704, 0.1373, 0.3847], ["N", 0.785, 0.3808, 0.3844], ["Nb", 0.7095, 0.3747, 0.3081], ["O", 0.0412, 0.8445, 0.7371], ["Nb", 0.0351, 0.944, 0.6769], ["O", 0.6868, 0.1835, 0.8515], ["N", 0.5891, 0.762, 0.8507], ["O", 0.086, 0.1154, 0.6422], ["Nb", 0.5149, 0.7056, 0.531], ["Nb", 0.561, 0.3728, 0.4857], ["O", 0.8575, 0.2616, 0.647], ["O", 0.3906, 0.5287, 0.5396], ["N", 0.7362, 0.1011, 0.4942], ["O", 0.3871, 0.6584, 0.7205], ["O", 0.963, 0.0749, 0.3741], ["O", 0.6917, 0.584, 0.838], ["N", 0.1336, 0.8651, 0.4692], ["O", 0.3352, 0.0751, 0.4186], ["N", 0.5786, 0.2225, 0.4655], ["Nb", 0.8223, 0.4917, 0.5484], ["Nb", 0.2141, 0.4195, 0.2871], ["Nb", 0.2553, 0.4311, 0.8352], ["Nb", 0.2189, 0.4621, 0.5284], ["O", 0.7275, 0.2908, 0.255], ["O", 0.3815, 0.4707, 0.6705], ["Nb", 0.5044, 0.7127, 0.2906], ["O", 0.4259, 0.8742, 0.6343], ["N", 0.8547, 0.5637, 0.3128], ["O", 0.869, 0.0826, 0.5804], ["O", 0.3421, 0.3665, 0.3128], ["O", 0.1089, 0.3453, 0.6667], ["O", 0.7321, 0.0495, 0.7784], ["O", 0.6806, 0.6117, 0.7002], ["Nb", 0.7765, 0.9401, 0.732], ["Nb", 0.4613, 0.7554, 0.8009], ["O", 0.5726, 0.858, 0.348], ["O", 0.5832, 0.689, 0.6187], ["Nb", 0.1712, 0.6431, 0.3558], ["Nb", 0.6832, 0.7222, 0.806], ["O", 0.4672, 0.1188, 0.7923], ["Nb", 0.2184, 0.898, 0.3896], ["Nb", 0.2714, 0.7409, 0.6108], ["O", 0.121, 0.3081, 0.5663], ["Nb", 0.0784, 0.7129, 0.7389], ["O", 0.5468, 0.466, 0.4211], ["Nb", 0.4932, 0.4121, 0.3437], ["H", 0.9327, 0.5857, 0.2897], ["H", 0.4995, 0.9093, 0.2618], ["H", 0.9486, 0.756, 0.2399], ["H", 0.8338, 0.9181, 0.277], ["H", 0.2877, 0.8648, 0.8123], ["H", 0.2175, 0.2306, 0.884], ["H", 0.1859, 0.0743, 0.7658], ["H", 0.3208, 0.9342, 0.7556]]}, "structure_after_r2scan": {"lattice_angstrom": [[12.271, 0.0, 0.0], [-6.135, 10.627, 0.0], [0.0, 0.0, 24.173]], "sites_fractional": [["Mo", 0.2006, 0.6555, 0.0527], ["Te", 0.8673, 0.3198, 0.9801], ["Te", 0.8688, 0.3195, 0.1286], ["Mo", 0.3662, 0.9871, 0.0538], ["Te", 0.0322, 0.6523, 0.9786], ["Te", 0.0353, 0.6553, 0.1277], ["Mo", 0.197, 0.1515, 0.0547], ["Te", 0.8644, 0.8192, 0.9785], ["Te", 0.8675, 0.8265, 0.1254], ["Mo", 0.3703, 0.4874, 0.0556], ["Te", 0.0321, 0.153, 0.979], ["Te", 0.0294, 0.1511, 0.1283], ["Mo", 0.5325, 0.8199, 0.0534], ["Te", 0.2063, 0.4875, 0.9811], ["Te", 0.201, 0.4898, 0.1273], ["Mo", 0.5345, 0.3185, 0.0559], ["Te", 0.2, 0.9879, 0.979], ["Te", 0.1984, 0.9853, 0.1285], ["Mo", 0.6999, 0.6533, 0.0546], ["Te", 0.3687, 0.3183, 0.9827], ["Te", 0.3656, 0.3181, 0.1301], ["Mo", 0.8643, 0.9888, 0.0517], ["Te", 0.5341, 0.6525, 0.98], ["Te", 0.5348, 0.6553, 0.1292], ["Mo", 0.6992, 0.153, 0.0542], ["Te", 0.3666, 0.8212, 0.9784], ["Te", 0.3653, 0.8197, 0.1276], ["Mo", 0.868, 0.4869, 0.0546], ["Te", 0.5332, 0.1542, 0.98], ["Te", 0.5328, 0.1508, 0.1296], ["Mo", 0.0334, 0.8205, 0.0527], ["Te", 0.7003, 0.4861, 0.9812], ["Te", 0.7009, 0.4865, 0.1295], ["Mo", 0.0348, 0.3195, 0.0537], ["Te", 0.6966, 0.9873, 0.9778], ["Te", 0.6991, 0.9862, 0.1279], ["O", 0.0435, 0.6706, 0.8135], ["Nb", 0.0644, 0.2133, 0.4158], ["O", 0.6789, 0.4268, 0.7588], ["N", 0.6193, 0.479, 0.2898], ["Nb", 0.5044, 0.1232, 0.3889], ["O", 0.3544, 0.5734, 0.2615], ["O", 0.4803, 0.9646, 0.4588], ["O", 0.5754, 0.3818, 0.6671], ["Nb", 0.7855, 0.1978, 0.5736], ["O", 0.2595, 0.8378, 0.7815], ["N", 0.5063, 0.7357, 0.4556], ["N", 0.0945, 0.5558, 0.7376], ["O", 0.8596, 0.694, 0.2283], ["O", 0.9291, 0.2681, 0.427], ["N", 0.6057, 0.7989, 0.737], ["N", 0.955, 0.086, 0.4872], ["Nb", 0.7578, 0.771, 0.6097], ["Nb", 0.5165, 0.0857, 0.5175], ["O", 0.5375, 0.5703, 0.7621], ["Nb", 0.0974, 0.2342, 0.7089], ["O", 0.4691, 0.9118, 0.8395], ["Nb", 0.6255, 0.6649, 0.4227], ["O", 0.5171, 0.6083, 0.3603], ["O", 0.7626, 0.5189, 0.4714], ["O", 0.09, 0.4459, 0.8618], ["Nb", 0.7639, 0.6655, 0.2935], ["N", 0.7571, 0.8536, 0.4344], ["N", 0.8731, 0.3573, 0.7727], ["O", 0.1923, 0.7802, 0.5624], ["O", 0.5878, 0.588, 0.4949], ["N", 0.3127, 0.6048, 0.7997], ["O", 0.485, 0.9366, 0.7363], ["Nb", 0.2217, 0.5217, 0.7157], ["N", 0.8509, 0.8943, 0.6686], ["N", 0.961, 0.6633, 0.5355], ["Nb", 0.2795, 0.1249, 0.493], ["O", 0.0614, 0.911, 0.3822], ["O", 0.1297, 0.3165, 0.3558], ["Nb", 0.7821, 0.2581, 0.4444], ["Nb", 0.5063, 0.6239, 0.6901], ["O", 0.1755, 0.1616, 0.4351], ["N", 0.7838, 0.6825, 0.3793], ["N", 0.6148, 0.134, 0.5903], ["Nb", 0.5071, 0.2461, 0.7215], ["Nb", 0.5618, 0.0624, 0.8017], ["O", 0.7764, 0.6298, 0.6003], ["Nb", 0.8152, 0.2194, 0.7221], ["O", 0.5846, 0.3526, 0.8592], ["Nb", 0.1226, 0.6923, 0.485], ["O", 0.8978, 0.8652, 0.5541], ["Nb", 0.8992, 0.8954, 0.3783], ["N", 0.3596, 0.0524, 0.5373], ["Nb", 0.7389, 0.5234, 0.6772], ["Nb", 0.7305, 0.3606, 0.8233], ["N", 0.639, 0.1927, 0.7246], ["O", 0.8216, 0.8942, 0.7901], ["N", 0.1884, 0.3676, 0.7655], ["O", 0.343, 0.6875, 0.3539], ["O", 0.1173, 0.5119, 0.3081], ["O", 0.3945, 0.9573, 0.3608], ["Nb", 0.0127, 0.1111, 0.5636], ["N", 0.2552, 0.7627, 0.4303], ["O", 0.6782, 0.8315, 0.5483], ["N", 0.0158, 0.5925, 0.4205], ["N", 0.8524, 0.858, 0.303], ["Nb", 0.0127, 0.4997, 0.8116], ["O", 0.6258, 0.6964, 0.2659], ["Nb", 0.7792, 0.9738, 0.495], ["N", 0.157, 0.7786, 0.3329], ["O", 0.1703, 0.1157, 0.7301], ["O", 0.1367, 0.5562, 0.5198], ["O", 0.4066, 0.4633, 0.8592], ["O", 0.1904, 0.7666, 0.6789], ["O", 0.4271, 0.3165, 0.7657], ["O", 0.1225, 0.3237, 0.2338], ["O", 0.6932, 0.0265, 0.6727], ["O", 0.3966, 0.7443, 0.5561], ["O", 0.5029, 0.8402, 0.2473], ["N", 0.518, 0.2539, 0.3393], ["N", 0.3807, 0.2986, 0.5046], ["O", 0.1673, 0.3707, 0.4686], ["Nb", 0.4496, 0.826, 0.4064], ["N", 0.0832, 0.8887, 0.6284], ["O", 0.6308, 0.4086, 0.5549], ["O", 0.8673, 0.4753, 0.8613], ["O", 0.2165, 0.5731, 0.6279], ["N", 0.8298, 0.3458, 0.5243], ["Nb", 0.0474, 0.842, 0.5493], ["Nb", 0.8505, 0.554, 0.4014], ["O", 0.1802, 0.2701, 0.8685], ["O", 0.1325, 0.0577, 0.5416], ["Nb", 0.525, 0.4456, 0.8198], ["N", 0.9285, 0.1404, 0.7278], ["O", 0.8178, 0.4619, 0.6278], ["O", 0.9013, 0.6203, 0.7137], ["O", 0.4251, 0.1115, 0.6733], ["Nb", 0.5421, 0.038, 0.6668], ["O", 0.6597, 0.1333, 0.3863], ["N", 0.7748, 0.3768, 0.3874], ["Nb", 0.7046, 0.3695, 0.3084], ["O", 0.0578, 0.8694, 0.745], ["Nb", 0.0372, 0.9558, 0.6825], ["O", 0.6779, 0.198, 0.8495], ["N", 0.5548, 0.7572, 0.8426], ["O", 0.0782, 0.1198, 0.6425], ["Nb", 0.4968, 0.6861, 0.5329], ["Nb", 0.5503, 0.3868, 0.4872], ["O", 0.8528, 0.2655, 0.6454], ["O", 0.3606, 0.5124, 0.5455], ["N", 0.722, 0.0968, 0.4939], ["O", 0.3847, 0.6884, 0.7027], ["O", 0.9482, 0.0665, 0.3733], ["O", 0.6809, 0.6014, 0.8405], ["N", 0.1317, 0.8664, 0.4759], ["O", 0.3267, 0.0774, 0.4201], ["N", 0.5721, 0.2297, 0.4656], ["Nb", 0.8153, 0.4944, 0.5499], ["Nb", 0.2046, 0.4177, 0.2883], ["Nb", 0.2372, 0.4355, 0.8371], ["Nb", 0.1888, 0.4419, 0.5354], ["O", 0.7321, 0.2937, 0.2552], ["O", 0.3643, 0.4771, 0.6799], ["Nb", 0.4929, 0.7111, 0.2936], ["O", 0.4294, 0.8937, 0.6302], ["N", 0.8547, 0.5584, 0.3133], ["O", 0.84, 0.0609, 0.5797], ["O", 0.3343, 0.3633, 0.3061], ["O", 0.1047, 0.3649, 0.6701], ["O", 0.7233, 0.0651, 0.7762], ["O", 0.6929, 0.6525, 0.6855], ["Nb", 0.7707, 0.9529, 0.728], ["Nb", 0.4512, 0.7754, 0.7869], ["O", 0.5673, 0.857, 0.3527], ["O", 0.5655, 0.6756, 0.6141], ["Nb", 0.1604, 0.6434, 0.3602], ["Nb", 0.6688, 0.7337, 0.8049], ["O", 0.4475, 0.1176, 0.7891], ["Nb", 0.2097, 0.8974, 0.397], ["Nb", 0.2722, 0.7422, 0.6182], ["O", 0.0712, 0.2842, 0.5687], ["Nb", 0.0687, 0.7208, 0.7379], ["O", 0.556, 0.456, 0.4116], ["Nb", 0.4832, 0.3966, 0.3376], ["H", 0.9278, 0.5652, 0.2904], ["H", 0.5497, 0.9294, 0.2545], ["H", 0.9468, 0.714, 0.226], ["H", 0.8707, 0.9185, 0.2709], ["H", 0.2483, 0.8446, 0.8207], ["H", 0.2243, 0.2375, 0.8899], ["H", 0.1909, 0.1043, 0.7674], ["H", 0.3129, 0.9238, 0.7682]]}, "definitions": "The barrier for holes is the channel's valence edge less the insulator's, and that for electrons is the insulator's conduction edge less the channel's. By our own rule, the glass's valence edge passes over one filled level for every 20 anions, which in oxides usually puts it 0.2 to 0.7 eV under the highest, and with nitrogen can put it further. Its conduction edge passes over up to as many empty levels that are spread over fewer than ten atoms.", "run_times": ["r²SCAN and HSE06 on the channel in our DFT code, 2 runs (3 to 12 atoms): 17 to 235 s each on 16 vCPUs (AMD EPYC, Intel Xeon).", "melt, quench and vibrations of the glass with PET-MAD, 6 runs (102 atoms): 967 to 1,585 s each on 4 vCPUs (AMD EPYC, Intel Xeon).", "r²SCAN relaxation of the glass in our DFT code, 6 runs (102 atoms): 136 to 446 s each on 16 vCPUs (AMD EPYC).", "levels of the glass in our DFT code, once with HSE06 and twice with dielectric-dependent PBE0, 6 runs (102 atoms): 248 to 392 s each on 16 vCPUs (AMD EPYC).", "melt and quench of the film with PET-MAD, 16 runs (151 atoms): 1,880 to 4,474 s each on 4 vCPUs (AMD EPYC).", "relaxation of the sheet on the film with PET-MAD and D3, 16 runs (187 atoms): 391 to 806 s each on 4 vCPUs (AMD EPYC).", "r²SCAN+rVV10 relaxation of the stack in our DFT code, 16 runs (187 atoms): 112 to 681 s each on 16 vCPUs (AMD EPYC, Intel Xeon)."]}